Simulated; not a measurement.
{"formula": "Gd2Ni2O5", "space_group": "P4/mmm", "property": "shifts of the vibrations at Γ with pressure", "method": {"name": "harmonic modes at Γ, from force constants by displacements in r²SCAN+U, in cells with 2% less and more volume, with the shape and atoms relaxed, in the same magnetic order", "program": "The DFT code, with our own scripts for the modes and their slopes", "known_error": "We haven't tested a magnet's slopes against measurement, but in 14 insulators without moments, half of 62 measured slopes, all under 10 cm⁻¹ per GPa, were met within 0.4."}, "notes": ["A Grüneisen parameter is −d ln ν/d ln V, and a slope is that times the frequency over the bulk modulus, both at zero pressure and 0 K.", "A line whose frequency is imaginary or zero is given no shift.", "In our tests, two codes' Grüneisen parameters differed by up to 0.15 for lines above 170 cm⁻¹, and mostly by up to 0.4 for those from 90 to 150, and none under 90 was compared. For a line near 90 cm⁻¹ that pressure softens fast, they were −5.9 and −4.4.", "Polar modes are taken at their transverse frequencies.", "The magnetic order lowers the symmetry, and so splits some lines. Their means are given.", "A negative frequency is an imaginary one.", "The remaining notes are on the crystal's structure and ground state.", "In our tests on oxides, the gap in r²SCAN with a U missed measured ones by 0.5 eV on average, and was about as often too wide as too narrow.", "r²SCAN+U can choose the wrong magnetic order, or give one to a crystal that really has none."], "caution": "Some of these results are doubtful; see the notes after them.", "structure": {"cell": {"a": 3.879, "c": 6.903}, "sites": [["Gd", "1a", 0, 0, 0], ["Gd", "1b", 0, 0, 0.5], ["Ni", "2h", 0.5, 0.5, 0.2757], ["O", "1c", 0.5, 0.5, 0], ["O", "4i", 0, 0.5, 0.2858]], "relaxed_in": "r²SCAN+U (U = 2.4 eV on Ni)", "starting_structure": "a calculated one from the Open Quantum Materials Database"}, "values": {"highest_mode_slope_cm-1_per_GPa": null, "highest_mode_gruneisen_parameter": null, "least_gruneisen_parameter_of_modes_from_50_cm-1": null, "modes": [{"frequency_cm-1": -156, "symmetry": "Eu", "allowed_in": "infrared", "gruneisen_parameter": null, "slope_cm-1_per_GPa": null, "kinetic_energy_and_motion": "O 64%, Gd 32%"}, {"frequency_cm-1": -42, "symmetry": "A2u", "allowed_in": "infrared", "gruneisen_parameter": null, "slope_cm-1_per_GPa": null, "kinetic_energy_and_motion": "Gd 48%, O 38%"}, {"frequency_cm-1": 62, "symmetry": "Eu", "allowed_in": "infrared", "gruneisen_parameter": null, "slope_cm-1_per_GPa": null, "kinetic_energy_and_motion": "Gd 65%, O 35%"}, {"frequency_cm-1": 91, "symmetry": "B2u", "allowed_in": "neither Raman nor infrared", "gruneisen_parameter": null, "slope_cm-1_per_GPa": null, "kinetic_energy_and_motion": "O 100%"}, {"frequency_cm-1": 148, "symmetry": "Eg", "allowed_in": "Raman", "gruneisen_parameter": null, "slope_cm-1_per_GPa": null, "kinetic_energy_and_motion": "Ni 67%, O 33%"}, {"frequency_cm-1": 154, "symmetry": "Eu", "allowed_in": "infrared", "gruneisen_parameter": null, "slope_cm-1_per_GPa": null, "kinetic_energy_and_motion": "Gd 39%, O 36%, Ni 25%"}, {"frequency_cm-1": 175, "symmetry": "A2u", "allowed_in": "infrared", "gruneisen_parameter": null, "slope_cm-1_per_GPa": null, "kinetic_energy_and_motion": "Gd 58%, Ni 35%"}, {"frequency_cm-1": 261, "symmetry": "A1g", "allowed_in": "Raman", "gruneisen_parameter": null, "slope_cm-1_per_GPa": null, "kinetic_energy_and_motion": "Ni 96%"}, {"frequency_cm-1": 276, "symmetry": "A2u", "allowed_in": "infrared", "gruneisen_parameter": null, "slope_cm-1_per_GPa": null, "kinetic_energy_and_motion": "O 48%, Gd 32%, Ni 20%"}, {"frequency_cm-1": 288, "symmetry": "Eu", "allowed_in": "infrared", "gruneisen_parameter": null, "slope_cm-1_per_GPa": null, "kinetic_energy_and_motion": "O 63%, Ni 34%"}, {"frequency_cm-1": 301, "symmetry": "B1g", "allowed_in": "Raman", "gruneisen_parameter": null, "slope_cm-1_per_GPa": null, "kinetic_energy_and_motion": "O 100%"}, {"frequency_cm-1": 328, "symmetry": "Eg", "allowed_in": "Raman", "gruneisen_parameter": null, "slope_cm-1_per_GPa": null, "kinetic_energy_and_motion": "O 82%, Ni 18%"}, {"frequency_cm-1": 411, "symmetry": "A1g", "allowed_in": "Raman", "gruneisen_parameter": null, "slope_cm-1_per_GPa": null, "kinetic_energy_and_motion": "O 96%"}, {"frequency_cm-1": 645, "symmetry": "Eg", "allowed_in": "Raman", "gruneisen_parameter": null, "slope_cm-1_per_GPa": null, "kinetic_energy_and_motion": "O 86%; stretches Ni–O"}, {"frequency_cm-1": 649, "symmetry": "Eu", "allowed_in": "infrared", "gruneisen_parameter": null, "slope_cm-1_per_GPa": null, "kinetic_energy_and_motion": "O 86%; stretches Ni–O"}, {"frequency_cm-1": 710, "symmetry": "A2u", "allowed_in": "infrared", "gruneisen_parameter": null, "slope_cm-1_per_GPa": null, "kinetic_energy_and_motion": "O 92%; stretches Ni–O"}], "bulk_modulus_GPa": 140, "percent_change_of_axes_for_1_percent_of_volume": {"a": 0.23, "c": 0.55}}, "ground_state": {"method": "r²SCAN+U", "program": "dft", "energy_above_hull_meV_per_atom": 276, "magnetic_order": "antiferromagnetic"}, "notes_on_the_results": {"notes": ["An imaginary frequency means that in r²SCAN+U the crystal would distort along that vibration. Moving the atoms along the vibration at 156i cm⁻¹ would lower the space group to Amm2 or Pmm2, or further, depending on how its components are combined.", "No shift counts as a value, since the structure is unstable as calculated.", "Its harmonic spectrum, by frozen waves, has a mode of 231i cm⁻¹ at A, so the crystal may distort at 0 K, and all of this is for the undistorted structure."]}, "run_times": {"this_property": ["r²SCAN+U relaxation in a fixed cell, 5 runs (18 atoms, 192 k-points, spin-polarised): from 29 s (2 steps) to 51 s (4 steps) on 16 vCPUs (AMD EPYC), summing to 3.5 min.", "r²SCAN+U finite-difference Γ-point phonons with their ground state, 3 runs (18 atoms, 72 k-points, spin-polarised): 3.5 to 7.1 min each on 16 vCPUs (Intel Xeon), summing to 16 min.", "Together these used 5.1 vCPU-hours."]}}